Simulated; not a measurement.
{"formula": "AlPO4", "space_group": "P6_222", "property": "dielectric response", "method": {"name": "r²SCAN perturbation theory, at 0 K", "program": "dft", "known_error": "In our tests against measurements, in r²SCAN, electronic permittivities of main-group and closed-shell compounds were typically 4% too high (65 crystals)."}, "notes": ["The indices and the reflectance, at normal incidence, hold well below the gap and above the vibrations, and the polarisability is by Clausius and Mossotti's relation. A single permittivity is a mean over directions, and the single index and the reflectance follow from the mean electronic permittivity. The principal indices are listed lowest first, and the birefringence is their spread.", "Tensors have x along a and y in the plane of a and b, and a Born tensor is that of the atom at its site's listed position, with a row for each direction of the field.", "The listed frequencies are harmonic, at Γ and transverse, with each degenerate set given once, and a negative one is imaginary. Stability away from Γ wasn't calculated.", "The remaining notes are on the crystal's structure and ground state.", "A real form can lie above another if it is made at high pressure or temperature. DFT can also misrank two forms, as r²SCAN puts rutile above anatase, and hcp Co above bcc.", "The gap in r²SCAN is typically 20 to 30% too narrow, by our tests."], "caution": "The crystal's structure or ground state is in some doubt; see the notes after the results.", "values": {"static_permittivity": null, "electronic_permittivity": 2.2, "ionic_permittivity": null, "refractive_index": 1.48, "principal_refractive_indices": [1.479, 1.479, 1.486], "birefringence": 0.006, "reflectance_below_the_gap": 0.038, "electronic_polarisability_Å3_per_formula_unit": 5.81, "static_permittivity_tensor": null, "electronic_permittivity_tensor": [[2.19, 0, 0], [0, 2.19, 0], [0, 0, 2.21]], "born_charges_e": [{"site": "Al", "mean": 2.94, "tensor": [[2.57, 0, 0], [0, 3.26, 0], [0, 0, 3.0]]}, {"site": "P", "mean": 3.63, "tensor": [[3.33, 0, 0], [0, 3.87, 0], [0, 0, 3.68]]}, {"site": "O", "mean": -1.64, "tensor": [[-2.25, 0.08, -0.86], [0.09, -1.01, 0.06], [-0.86, 0.06, -1.67]]}], "infrared_active_frequencies_cm-1": [-64, 58, 152, 165, 394, 427, 465, 674, 700, 749, 1124, 1128, 1139], "permittivity_that_each_adds": null, "other_optical_frequencies_cm-1": [-75, -19, 163, 170, 265, 270, 355, 391, 393, 419, 441, 452, 537, 641, 697, 729, 1123, 1139, 1159, 1178, 1264], "highest_polar_longitudinal_frequency_cm-1": 1272}, "measured": ["Measured on AlPO4 (P3221): electronic permittivity 2.32 (in the basal plane, optical value quoted from Weber's handbook).", "Measured on AlPO4 (berlinite): refractive index 1.529 (at 589 nm, single tabulated index).", "Measured on AlPO4 (berlinite, P3121): refractive index 1.524 (at 589 nm)."], "structure": {"cell": {"a": 5.122, "c": 11.27}, "sites": [["Al", "3c", 0.5, 0, 0], ["P", "3d", 0.5, 0, 0.5], ["O", "12k", 0.1939, 0.4203, 0.2441]], "relaxed_in": "r²SCAN", "starting_structure": "a measured one from the Crystallography Open Database"}, "ground_state": {"method": "r²SCAN", "program": "dft", "energy_above_hull_meV_per_atom": 14, "magnetic_order": "none"}, "notes_on_the_results": {"notes": ["The static permittivity is too unsure to count as a result. A vibration at Γ is imaginary, at 75i cm⁻¹, so in r²SCAN the crystal would distort, unless zero-point motion or heat holds it. The ions' response holds only at a minimum. Moving the atoms along the vibration at 75i cm⁻¹ would lower the space group to P3_221. From the electrons and the real vibrations alone, the static permittivity would be 4.27 in the plane of a and b and 4.35 along c, with a mean of 4.30.", "The lowest optical vibration's kinetic energy is 90% O, and the highest one's 68% O and 30% P.", "The remaining notes are on the crystal's structure and ground state.", "Its volume ends 5% larger than in the measured structure from which it began, which is beyond the usual error.", "The crystal lies 14 meV per atom above another structure of this formula, a measured one (COD 9010367) in space group P3_121."]}, "run_times": {"this_property": ["r²SCAN DFPT Γ-point phonons, permittivity and Born charges with their ground state (18 atoms, 50 k-points, 50-point k-mesh for the density and further k-points of its own for the field's response): 21 s on 16 vCPUs (AMD EPYC)."]}}